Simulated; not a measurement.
{"formula": "Li2TaSbO6", "space_group": "R3", "property": "electric field gradients and quadrupole couplings", "method": {"name": "r²SCAN", "program": "dft", "known_error": "In our tests on 74 crystals, 83 quadrupole couplings of various elements lay typically 10% from the measured ones, and within 25% four times in five, though small ones can be far off."}, "notes": ["The gradients are for atoms at rest. Vzz is the tensor's principal value of largest size. A coupling is the size of eQVzz/h, for the isotope's tabulated quadrupole moment Q (Stone, IAEA, INDC(NDS)-0833, 2021). A site's number counts its element's sites in the structure's order.", "Spin–orbit coupling is left out, which can move the gradients at and beside Ta and Sb. In our tests it moved some heavy elements' by next to nothing, and Bi's in Bi₂Se₃ by over half.", "The remaining notes are on the crystal's structure and ground state.", "In a wide-gap oxide of Ti, V, Nb, Ta, Mo or W, the gap in r²SCAN is typically 0 to 15% below the measured edge of absorption, by our tests."], "values": {"sites": {"Li1": {"Vzz_1e21_V_per_m2": 0.107, "asymmetry": 0.0, "isotope": "7Li", "quadrupole_coupling_size_MHz": 0.104, "highest_NQR_line_MHz": 0.052}, "Li2": {"Vzz_1e21_V_per_m2": 0.149, "asymmetry": 0.0, "isotope": "7Li", "quadrupole_coupling_size_MHz": 0.144, "highest_NQR_line_MHz": 0.072}, "Ta": {"Vzz_1e21_V_per_m2": -2.35, "asymmetry": 0.0, "isotope": "181Ta", "quadrupole_coupling_size_MHz": 180, "highest_NQR_line_MHz": 38.6}, "Sb": {"Vzz_1e21_V_per_m2": -0.096, "asymmetry": 0.0, "Vzz_axis": "along c", "isotope": "121Sb", "quadrupole_coupling_size_MHz": 1.26, "highest_NQR_line_MHz": 0.377}, "O1": {"Vzz_1e21_V_per_m2": 9.25, "asymmetry": 0.14, "isotope": "17O", "quadrupole_coupling_size_MHz": 5.72, "highest_NQR_line_MHz": 1.71}, "O2": {"Vzz_1e21_V_per_m2": 7.59, "asymmetry": 0.19, "isotope": "17O", "quadrupole_coupling_size_MHz": 4.7, "highest_NQR_line_MHz": 1.4}}}, "structure": {"cell": {"a": 5.127, "c": 13.676}, "sites": [["Li", "3a", 0, 0, 0], ["Li", "3a", 0, 0, 0.4943], ["Ta", "3a", 0, 0, 0.2146], ["Sb", "3a", 0, 0, 0.7136], ["O", "9b", 0.0443, 0.3436, 0.7893], ["O", "9b", 0.0456, 0.702, 0.2897]], "relaxed_in": "r²SCAN", "starting_structure": "a calculated one from the Alexandria database"}, "ground_state": {"method": "r²SCAN", "program": "dft", "energy_above_hull_meV_per_atom": 9, "magnetic_order": "none"}, "notes_on_the_results": {"notes": ["By Löwdin's projections, Sb's p orbital along the axis of Vzz holds 0.59 electrons, and the two across it 0.59 each on average. These counts move charge from anions to cations, so they compare only between sites with like neighbours, and to about 0.03 electron. In our tests an imbalance of under 0.2 electron followed the gradient poorly."]}, "run_times": {"this_property": ["r²SCAN single point with electric field gradients (10 atoms, 432 k-points): 10 s on 4 vCPUs (AMD EPYC).", "r²SCAN single point (10 atoms, 432 k-points): 16 s on 4 vCPUs (Intel Xeon).", "Together these used 1.7 vCPU-minutes."]}}